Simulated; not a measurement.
{"formula": "Sr4PaNp3N8", "space_group": "R-3m", "property": "magnetic ground state among collinear orders", "method": {"name": "r²SCAN", "program": "dft", "known_error": "On compounds of Ce, Yb and the actinides in our tests, it told rightly whether a magnet has a net moment or is an antiferromagnet in 29 of 41, and gave moments to 30 of 43 that have no magnetic order."}, "notes": ["The moments are spins alone, and a site's is that within a sphere whose radius is about 0.4 of its atom's shortest bond.", "A label such as Sr1 counts that element's sites, in the structure's order.", "The values with spin–orbit coupling rest on a further run, with no atom moved and the spins started along c. All the others leave it out. A small change in an actinide's spin doesn't show that the coupling matters little.", "The polarisation is averaged over about 0.1 eV.", "Few compounds of Pa have been made, so a missing competing phase is likelier than usual.", "A partly filled 5f shell has several states in r²SCAN, and a calculation can end in one that is up to 0.1 eV per atom above the lowest, with another gap and another ranking of the magnetic orders. In our tests, r²SCAN's volumes for metals with moments on uranium, plutonium or americium ran from 6% too small to 15% too large.", "The moments on neptunium are the spins alone, without the orbital moment, which opposes the spin and is usually as large or larger. The real moments on neptunium, and their order, may be quite different, and in many such metals they vanish.", "r²SCAN can give a metal moments that are too large, or that the real one lacks, and can choose the wrong order."], "caution": "Some of these results are doubtful; see the notes after them.", "values": {"magnetic_order": "ferromagnetic", "kind_of_order_is_decided_in_this_method": true, "net_moment_μB_per_formula_unit": 10.0, "magnetisation_T": 0.43, "site_moments_μB": {"Sr1": 0.03, "Pa": 0.15, "Np": 2.83, "N1": -0.18, "N2": -0.08}, "spin_polarisation_at_fermi_level_percent": 98, "whole_band_gap_of_the_insulating_spin_eV": 1.52, "with_spin_orbit": {"sizes_of_spin_moments_μB": {"Np": 2.67, "N": 0.1}, "net_spin_moment_μB_per_formula_unit": 9.54}, "without_it_on_the_same_k_points": {"sizes_of_spin_moments_μB": {"Np": 2.84, "N": 0.1}, "net_spin_moment_μB_per_formula_unit": 9.98}, "list_of_orders": [{"order": "parallel spins", "energy_meV_per_magnetic_atom": 0}, {"order": "spins opposed in none of the Np–Np pairs at 3.59 Å, none at 6.21 Å and all at 6.36 Å", "energy_meV_per_magnetic_atom": 4.6}, {"order": "spins opposed in 2/3 of the Np–Np pairs at 3.59 Å, 2/3 at 6.21 Å and 1/3 at 6.36 Å", "energy_meV_per_magnetic_atom": 71}, {"order": "spins opposed in 2/3 of the Np–Np pairs at 3.59 Å, 1/3 at 6.21 Å and 1/3 at 6.36 Å", "energy_meV_per_magnetic_atom": 71}]}, "structure": {"cell": {"a": 7.174, "c": 18.037}, "sites": [["Sr", "3a", 0, 0, 0], ["Sr", "9e", 0.5, 0, 0], ["Pa", "3b", 0, 0, 0.5], ["Np", "9d", 0.5, 0, 0.5], ["N", "6c", 0, 0, 0.2327], ["N", "18h", 0.1619, 0.8381, 0.5686]], "relaxed_in": "r²SCAN", "starting_structure": "a calculated one from the Alexandria database"}, "ground_state": {"method": "r²SCAN", "program": "dft", "energy_above_hull_meV_per_atom": 5}, "notes_on_the_results": {"notes": ["By their coarse meshes of k-points, the list's energies can be several meV off.", "This is the lowest state found from nine collinear starts. The list's distances and energies, per Np, are from rougher runs with fewer k-points, on the structure relaxed from parallel spins. With the full k-points, and relaxed only where that promised a gain, the best other state lies 5.0 meV per Np higher. The list leaves out further states, from +74 up.", "It is a half-metal, with its gap in the minority spin. DFT can miss strong correlation in the 5f bands of protactinium and neptunium, so the real states at the Fermi level may be quite different.", "Spin–orbit coupling takes the ground state's density of states at the Fermi level from 0.24 to 0.32 per eV per atom."]}}